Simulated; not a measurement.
{"formula": "CoBe3", "space_group": "I4/mmm", "property": "plasma frequency and Fermi velocity", "method": {"name": "r²SCAN", "program": "The DFT code and BoltzTraP2 26.3.1", "known_error": "In our tests on 28 metals, its plasma frequencies missed the measured ones by 13% in the median and were mostly too high, most of all in the magnets Fe and FeSn, at 1.7 and 2.6 times the measured."}, "notes": ["BoltzTraP2 interpolated the bands from 556 irreducible k-points. The sums over the Fermi surface are at 300 K, without spin–orbit coupling. The plasma frequency is Drude's, unscreened. All electrons are taken to have one mean free path λ, which isn't calculated. Correlations that make electrons heavier are left out.", "These are the figures of the magnetic order that is given, and can change much with that order.", "The remaining notes are on the crystal's structure and ground state.", "r²SCAN can give a metal moments that are too large, or that the real one lacks, and can choose the wrong order."], "structure": {"cell": {"a": 3.087, "c": 6.984}, "sites": [["Co", "2a", 0, 0, 0], ["Be", "2b", 0, 0, 0.5], ["Be", "4d", 0, 0.5, 0.25]], "relaxed_in": "r²SCAN", "starting_structure": "a calculated one from the Materials Project"}, "values": {"plasma_frequency_eV": 4.75, "rms_fermi_velocity_1e5_m_per_s": 8.73, "resistivity_times_mean_free_path_1e-16_ohm_m2": 19.5, "lowest_plasma_frequency_eV": 3.44, "highest_plasma_frequency_eV": 5.28, "resistivity_times_mean_free_path_along_best_axis_1e-16_ohm_m2": 16.3, "resistivity_times_mean_free_path_along_worst_axis_1e-16_ohm_m2": 32.1, "spin_polarisation_of_current_percent": 100}, "ground_state": {"method": "r²SCAN", "program": "dft", "energy_above_hull_meV_per_atom": 0, "magnetic_order": "ferromagnetic"}, "notes_on_the_results": {"notes": ["The plasma frequency is 5.28 eV in the ab plane and 3.44 along c, with a root mean square of 4.75.", "The resistivity times λ is 16.3 × 10⁻¹⁶ Ω m² in the ab plane and 32.1 along c, with a harmonic mean of 19.5.", "The mean plasma frequency is 4.75 eV for the majority spin and 0.02 eV for the minority spin, which add in squares. In these sums the two spins have 0.09 and 0.00 states per eV and atom. With one relaxation time, the current's spin polarisation is 100%, in favour of the majority spin."]}, "run_times": {"this_property": ["r²SCAN single point with band energies, 3 runs (4 atoms, 6,912 k-points, spin-polarised): from 7 s (bands at 556 k-points) to 8 s (bands at 320 k-points) on 16 vCPUs (Intel Xeon), summing to 23 s.", "BoltzTraP2, band interpolation and Boltzmann transport, 2 runs (4 atoms, 6 bands): 13 s (556 irreducible k-points) and 15 s (180 irreducible k-points) on 4 vCPUs (Intel Xeon).", "Together these used 8.0 vCPU-minutes."]}}